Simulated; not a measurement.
{"subject": "A step of wet etching: the Si–Si bond of Si(SiH₃)₂(OH)–SiH₃, attacked in water by H₂O₂, as an oxidant, with 2 further water molecules", "context": "The cluster is a free molecule that stands for one site of silicon, with no lattice to hold it. The etchant is met in peroxide baths. Clusters and etchants are crossed systematically, so this needn't be a workable etch, and one step's rate isn't a film's etch rate.", "cluster_smiles": "O[Si:1]([SiH3])([SiH3])[SiH3:2]", "etchant_smiles": "[OH:3][OH:4]", "numbered_atoms": "1 is the centre, 2 leaves it, and 3 or an atom like it attacks, and parts from 4. Protons on N, O, S and halogens are free to move, so the names are of the starting forms.", "total_charge": 0, "method": {"search": "A learned potential (OrbMol-v2), with a correction for the solvent that we fitted to DFT, searched at random for the complexes, intermediates and saddles, with protons passing directly or by way of the other molecules. It kept only paths on which the named etchant breaks the named bond, though a water may bind the centre too, and which leave the cluster's other bonds whole. So an attack by another of the molecules, on another bond or on a capping group may be faster. Most of that search ran on a quicker network that we taught to copy the potential, which then refined the lowest. All structures are closed shells, so no path by way of radicals, or of the solid's own electrons and holes, was searched.", "structures_and_vibrations": "B3LYP-D4 in PySCF, in a C-PCM continuum of water with SMD's radii (but at least 2 Å for metals), then converged the lowest candidates, followed each saddle downhill to both its ends by relaxations in short steps, and gave the vibrations, by differences of its forces. Its basis is def2-SVP on H to F, and def2-TZVP on heavier atoms without the main groups' f functions, with diffuse functions on N, chalcogens and halogens. Every structure, vibration and energy here is from DFT or beyond. ", "energies": "Final energies are single points by PySCF, in the def2-TZVPD basis with density fitting, in SMD's continuum of water at 25 °C, with SMD18's radii for Br and I and at least 2 Å for each metal. Elements past Kr have def2's scalar-relativistic core potentials, and there is no other relativity, no spin–orbit coupling and no counterpoise correction. The second continuum is C-PCM, with 1.2 times the van der Waals radii (1.32 Å for H, and at least 2.4 Å for metals) and no surface tensions. The values in a vacuum are on the same structures. There most ions with two or more negative charges don't bind their last electrons, which only the basis holds in. CCSD(T) is a composite estimate of its basis limit in a vacuum, with ωB97M-V's solvation energy added: Hartree–Fock in quadruple zeta, MP2's correlation extrapolated from triple and quadruple zeta (both by PySCF), and Psi4's DLPNO-CCSD(T) less its local MP2 in triple zeta, with its normal cut-offs, but for a tight one on pairs and looser ones on triples. The bases are jun-cc-pV(n+d)Z for H, B to F and Al to Cl, cc-pwCVnZ for the d block, and aug-cc-pwCVnZ less its highest diffuse shell for the heavier p block, with core potentials from Cu on. The d block's outer cores and the heavier p block's d shells are correlated, and other cores are frozen. On 14 small reactions of ours, the local approximation was 0.014 eV (0.6% of their mean size) from canonical CCSD(T) on average, and at most 0.04 eV (3%), and bound every complex a little too weakly.", "charges_and_bond_orders": "Charges, Wiberg's bond orders (both in intrinsic atomic orbitals) and frontier levels are ωB97M-V's in SMD. Atoms are numbered by their lines in that point's own structure, and angles are in degrees.", "free_energies": "A free energy adds to each method's energy the zero-point and thermal terms of a rigid rotor and harmonic oscillator, with Grimme's free-rotor entropy for soft modes, at 1 mol/L. Each state is the lowest arrangement that was found for it, with no symmetry number or entropy of conformers, so values are for one bond. Changes of conformer and of hydrogen bonds, the moves of protons away from an intermediate's centre or within the reactants' and products' complexes, and a metal's uptake of water are all taken to be fast.", "barriers_and_rates": "The barrier is the largest rise in free energy along the path, from the separate reactants, their complex, or any intermediate that is reached before that rise's top. B3LYP-D4, with estimated thermal terms, judges which minima off the path are so reached. But where such a minimum seemed deep enough to raise the barrier, and its way in lay within about 30 kJ/mol of that top, ωB97M-V at 25 °C settles it for all methods. Every method's barrier is along the path that is lowest by ωB97M-V, which needn't be its own lowest. Rates are Eyring's, with no tunnelling or recrossing. The continuum is that of pure water at 25 °C at every temperature, which is a rough stand-in for a hot or concentrated bath, and its own entropy is counted in the energy. Bringing molecules together costs a gas's entropy here, so a barrier from the separate reactants probably grows too fast with temperature, by roughly 15 kJ/mol in 100 K, and these rates give no reliable activation energy."}, "known_errors": "These calculations missed their check against measurements, in every method. On 31 measured rates of molecules in water, ωB97M-V's barriers are 13 kJ/mol (17%) off on average, which is over a hundredfold in rate. It orders 49 of 53 clearly different pairs of molecules' rates rightly, but its differences are about as far off as the measured ones are large. Against 19 etch rates of Si, Ge and their compounds, each taken as one site's barrier, it's 27 kJ/mol (30%) off, and orders only 16 of 21 clear pairs rightly, so it doesn't predict selectivities. Its 22 activation energies are 30 kJ/mol (51%) too low on average. No molecule tested an oxidation, fluoride's attack on Si, or any bond of Si or Ge but Si–O, and nothing tested HfO₂, ZrO₂, a low-k film or any III–V compound but AlN. For Si–Si and Si–H bonds, ωB97M-V's barriers are 4 kJ/mol (5%) off on average against five etch rates of silicon, in baths with no oxidant. In our oxidations by peroxides, ωB97M-V is on average 14 kJ/mol (about 12% of the barrier) above CCSD(T) at 100 highest saddles whose O–O is over 1.7 Å, by up to 49, but on average level with it at 292 shorter ones. So a barrier with a long O–O is probably too high, and its choice between two mechanisms with unlike O–O lengths is unreliable. The products' complex is the lowest oxidised form that was found, which may lie further steps beyond the last saddle. In our own tests, three new searches in place of the one, with an earlier and less thorough way of following them up, moved 102 barriers by 4 kJ/mol (6%) on average, 13 of them by over 10, and by at most 26. Converging and vibrating the structures again in a triple-zeta basis on every atom moved 21 smaller cases' barriers by 1.2 kJ/mol (1.4%) on average, and by at most 4. The forces leave out the grid's response. Adding it, on a finer grid, moved 34 structures' free energies by 0.3 kJ/mol on average (0.4% of a typical barrier), and by at most 3.", "separate_reactants": {"about": "The zero of every level is the cluster alone at 1 mol/L, and the etchant together with its waters at 1 mol/L, each in the continuum. The etchant's waters are arranged as in a further search, for forms with fewer hydrogen bonds, whose softer vibrations lower the free energy. ", "cluster": {"centre": "Si2", "centre's_charge": 0.52, "centre's_neighbours": [{"atoms": "Si2–Si5", "group": "SiH₃, which leaves", "length_ang": 2.355, "bond_order": 0.95, "charge": 0.36}, {"atoms": "Si2–O1", "group": "OH", "length_ang": 1.682, "bond_order": 0.74, "charge": -0.9, "hydrogen_bonds_accepted": 0, "angle_from_the_leaving_atom": 111}, {"atoms": "Si2–Si3", "group": "SiH₃", "length_ang": 2.348, "bond_order": 0.97, "charge": 0.39, "angle_from_the_leaving_atom": 110}, {"atoms": "Si2–Si4", "group": "SiH₃", "length_ang": 2.355, "bond_order": 0.95, "charge": 0.36, "angle_from_the_leaving_atom": 109}], "highest_filled_eV": -9.275, "lowest_empty_eV": 0.667}, "etchant_with_its_waters": {"molecules": "H₂O₂ + 2 H₂O", "highest_filled_eV": -10.592, "imaginary_modes_counted_as_real_per_cm": ["34i"]}}, "mechanism": "oxidation in several steps", "lowest_path_found": [{"point": "the reactants' complex", "molecules": "Si₄H₁₀O + H₂O₂ + 2 H₂O", "free_energy_at_25_C_kJ_per_mol": {"ωB97M-V": 25.0, "PBE0-D3(BJ)": 21.3, "r²SCAN-D4": 19.9, "LC-ωPBE-D3(BJ)": 26.5, "CCSD(T)": 26.6, "ωB97M-V in C-PCM": 25.4}, "energy_without_thermal_terms_by_ωB97M-V_kJ_per_mol": -38.4, "centre": "Si2", "centre's_charge": 0.5, "centre's_neighbours": [{"atoms": "Si2–Si5", "group": "SiH₃, which leaves", "length_ang": 2.356, "bond_order": 0.95, "charge": 0.36}, {"atoms": "Si2–O1", "group": "OH", "length_ang": 1.678, "bond_order": 0.74, "charge": -0.88, "hydrogen_bonds_accepted": 1, "angle_from_the_leaving_atom": 110}, {"atoms": "Si2–Si3", "group": "SiH₃", "length_ang": 2.356, "bond_order": 0.96, "charge": 0.35, "angle_from_the_leaving_atom": 108}, {"atoms": "Si2–Si4", "group": "SiH₃", "length_ang": 2.349, "bond_order": 0.97, "charge": 0.38, "angle_from_the_leaving_atom": 110}]}, {"point": "saddle 1", "what": "Between the two ends of its descents, Si2–O7 forms, H22 moves from O9 to O8 and H25 moves from O7 to O9.", "unstable_mode_per_cm": "375i", "that_mode_mostly_changes": ["O9–H22", "O8–H22"], "free_energy_at_25_C_kJ_per_mol": {"ωB97M-V": 96.7, "PBE0-D3(BJ)": 89.6, "r²SCAN-D4": 75.1, "LC-ωPBE-D3(BJ)": 103.6, "CCSD(T)": 110.0, "ωB97M-V in C-PCM": 102.8}, "energy_without_thermal_terms_by_ωB97M-V_kJ_per_mol": 31.9, "note": "By ωB97M-V, with the thermal terms, it lies under a neighbouring minimum, and so is no barrier from that side.", "centre": "Si2", "centre's_charge": 0.69, "centre's_neighbours": [{"atoms": "Si2–Si5", "group": "SiH₃, which leaves", "length_ang": 2.368, "bond_order": 0.91, "charge": 0.32}, {"atoms": "Si2–O1", "group": "OH", "length_ang": 1.747, "bond_order": 0.61, "charge": -0.84, "hydrogen_bonds_accepted": 1, "angle_from_the_leaving_atom": 125}, {"atoms": "Si2–Si3", "group": "SiH₃", "length_ang": 2.353, "bond_order": 0.93, "charge": 0.33, "angle_from_the_leaving_atom": 117}, {"atoms": "Si2–Si4", "group": "SiH₃", "length_ang": 2.475, "bond_order": 0.78, "charge": 0.17, "angle_from_the_leaving_atom": 90}, {"atoms": "Si2–O7", "group": "O(O)", "length_ang": 1.875, "bond_order": 0.41, "charge": -0.54, "hydrogen_bonds_accepted": 1, "angle_from_the_leaving_atom": 85}], "other_changing_bonds": [{"atoms": "O8–H22", "length_ang": 1.161, "bond_order": 0.47}, {"atoms": "O9–H22", "length_ang": 1.263, "bond_order": 0.37}]}, {"point": "intermediate 1", "what": "an adduct", "molecules": "Si₄H₁₁O₃⁻ + H₃O⁺ + H₂O", "free_energy_at_25_C_kJ_per_mol": {"ωB97M-V": 99.5, "PBE0-D3(BJ)": 93.6, "r²SCAN-D4": 79.6, "LC-ωPBE-D3(BJ)": 107.6, "CCSD(T)": 112.0, "ωB97M-V in C-PCM": 106.6}, "energy_without_thermal_terms_by_ωB97M-V_kJ_per_mol": 31.3, "centre": "Si2", "centre's_charge": 0.69, "centre's_neighbours": [{"atoms": "Si2–Si5", "group": "SiH₃, which leaves", "length_ang": 2.368, "bond_order": 0.9, "charge": 0.32}, {"atoms": "Si2–O1", "group": "OH", "length_ang": 1.754, "bond_order": 0.6, "charge": -0.82, "hydrogen_bonds_accepted": 1, "angle_from_the_leaving_atom": 124}, {"atoms": "Si2–Si3", "group": "SiH₃", "length_ang": 2.354, "bond_order": 0.93, "charge": 0.33, "angle_from_the_leaving_atom": 117}, {"atoms": "Si2–Si4", "group": "SiH₃", "length_ang": 2.476, "bond_order": 0.78, "charge": 0.17, "angle_from_the_leaving_atom": 90}, {"atoms": "Si2–O7", "group": "O(O)", "length_ang": 1.86, "bond_order": 0.43, "charge": -0.54, "hydrogen_bonds_accepted": 1, "angle_from_the_leaving_atom": 85}]}, {"point": "saddle 2", "what": "Between the two ends of its descents, Si5–O7 forms, Si2–Si5 breaks, O6–O7 breaks and H25 moves from O9 to O6.", "unstable_mode_per_cm": "350i", "that_mode_mostly_changes": ["O6–O7", "Si5–O7", "O6–H25"], "free_energy_at_25_C_kJ_per_mol": {"ωB97M-V": 115.5, "PBE0-D3(BJ)": 102.3, "r²SCAN-D4": 72.1, "LC-ωPBE-D3(BJ)": 135.7, "CCSD(T)": 121.9, "ωB97M-V in C-PCM": 120.2}, "energy_without_thermal_terms_by_ωB97M-V_kJ_per_mol": 52.0, "centre": "Si2", "centre's_charge": 0.79, "centre's_neighbours": [{"atoms": "Si2–Si5", "group": "SiH₃, which leaves", "length_ang": 2.423, "bond_order": 0.77, "charge": 0.33}, {"atoms": "Si2–O1", "group": "OH", "length_ang": 1.725, "bond_order": 0.63, "charge": -0.86, "hydrogen_bonds_accepted": 1, "angle_from_the_leaving_atom": 129}, {"atoms": "Si2–Si3", "group": "SiH₃", "length_ang": 2.354, "bond_order": 0.92, "charge": 0.3, "angle_from_the_leaving_atom": 115}, {"atoms": "Si2–Si4", "group": "SiH₃", "length_ang": 2.458, "bond_order": 0.78, "charge": 0.18, "angle_from_the_leaving_atom": 88}, {"atoms": "Si2–O7", "group": "O(O)", "length_ang": 1.779, "bond_order": 0.51, "charge": -0.58, "hydrogen_bonds_accepted": 0, "angle_from_the_leaving_atom": 73}], "other_changing_bonds": [{"atoms": "Si5–O7", "length_ang": 2.564, "bond_order": 0.14}, {"atoms": "O6–O7", "length_ang": 1.586, "bond_order": 0.83}, {"atoms": "O6–H25", "length_ang": 1.442, "bond_order": 0.23}, {"atoms": "O9–H25", "length_ang": 1.059, "bond_order": 0.6}]}, {"point": "the products' complex", "molecules": "Si₄H₁₀O₂ + 3 H₂O", "free_energy_at_25_C_kJ_per_mol": {"ωB97M-V": -498.4, "PBE0-D3(BJ)": -477.0, "r²SCAN-D4": -491.1, "LC-ωPBE-D3(BJ)": -487.2, "CCSD(T)": -502.4, "ωB97M-V in C-PCM": -501.3}, "energy_without_thermal_terms_by_ωB97M-V_kJ_per_mol": -564.5, "centre": "Si2", "centre's_charge": 1.05, "centre's_neighbours": [{"atoms": "Si2–Si5", "group": "SiH₃(O), which leaves", "length_ang": 3.168, "bond_order": 0, "charge": 1.03}, {"atoms": "Si2–O1", "group": "OH", "length_ang": 1.657, "bond_order": 0.77, "charge": -0.89, "hydrogen_bonds_accepted": 1}, {"atoms": "Si2–Si3", "group": "SiH₃", "length_ang": 2.348, "bond_order": 0.94, "charge": 0.36}, {"atoms": "Si2–Si4", "group": "SiH₃", "length_ang": 2.357, "bond_order": 0.92, "charge": 0.32}, {"atoms": "Si2–O7", "group": "O(Si)", "length_ang": 1.652, "bond_order": 0.71, "charge": -1.01, "hydrogen_bonds_accepted": 0}]}], "barrier": {"at_25_C_kJ_per_mol": {"ωB97M-V": 115.5, "PBE0-D3(BJ)": 102.3, "r²SCAN-D4": 79.6, "LC-ωPBE-D3(BJ)": 135.7, "CCSD(T)": 121.9, "ωB97M-V in C-PCM": 120.2}, "range_over_the_methods_kJ_per_mol": 56.1, "that_range_as_percent_of_ωB97M-V's_barrier": 49, "by_ωB97M-V_it_runs": "from the separate reactants to saddle 2", "its_parts_by_ωB97M-V_kJ_per_mol": {"energy_in_a_vacuum": 45.6, "the_continuum": 6.4, "zero_point_energy": 2.9, "thermal_enthalpy": -6.9, "minus_T_times_entropy": 67.5}, "the_same_rise_by_the_structures'_B3LYP-D4_kJ_per_mol": 111.9}, "rates": [{"celsius": 25, "barrier_by_ωB97M-V_kJ_per_mol": 115.5, "log10_of_the_rate_per_second_with_1_mol_per_L_of_etchant": {"ωB97M-V": -7.4, "PBE0-D3(BJ)": -5.1, "r²SCAN-D4": -1.2, "LC-ωPBE-D3(BJ)": -11.0, "CCSD(T)": -8.6, "ωB97M-V in C-PCM": -8.3}, "log10_of_the_dilute_rate_constant_from_the_separate_reactants_by_ωB97M-V_L_per_mol_s": -7.4}, {"celsius": 80, "barrier_by_ωB97M-V_kJ_per_mol": 127.7, "log10_of_the_rate_per_second_with_1_mol_per_L_of_etchant": {"ωB97M-V": -6.0, "PBE0-D3(BJ)": -4.1, "r²SCAN-D4": -0.7, "LC-ωPBE-D3(BJ)": -9.0, "CCSD(T)": -7.0, "ωB97M-V in C-PCM": -6.7}}], "another_path": {"mechanism": "oxidation in one step", "points": ["the reactants' complex", {"point": "saddle 3", "what": "Between the two ends of its descents, Si2–O7 forms, Si5–O7 forms, Si2–Si5 breaks, O6–O7 breaks, H10 moves from O1 to O6, H21 moves from O8 to O1, H24 moves from O9 to O8 and H25 moves from O7 to O9.", "unstable_mode_per_cm": "356i", "that_mode_mostly_changes": ["O6–O7", "Si5–O7"], "free_energy_at_25_C_kJ_per_mol": {"ωB97M-V": 118.5, "PBE0-D3(BJ)": 105.6, "r²SCAN-D4": 74.6, "LC-ωPBE-D3(BJ)": 138.5, "CCSD(T)": 121.4, "ωB97M-V in C-PCM": 126.1}, "energy_without_thermal_terms_by_ωB97M-V_kJ_per_mol": 53.1, "centre": "Si2", "centre's_charge": 0.73, "centre's_neighbours": [{"atoms": "Si2–Si5", "group": "SiH₃, which leaves", "length_ang": 2.494, "bond_order": 0.69, "charge": 0.27}, {"atoms": "Si2–O1", "group": "OH", "length_ang": 1.743, "bond_order": 0.59, "charge": -0.9, "hydrogen_bonds_accepted": 1, "angle_from_the_leaving_atom": 153}, {"atoms": "Si2–Si3", "group": "SiH₃", "length_ang": 2.385, "bond_order": 0.88, "charge": 0.28, "angle_from_the_leaving_atom": 91}, {"atoms": "Si2–Si4", "group": "SiH₃", "length_ang": 2.347, "bond_order": 0.94, "charge": 0.33, "angle_from_the_leaving_atom": 96}, {"atoms": "Si2–O7", "group": "O(O)", "length_ang": 1.795, "bond_order": 0.53, "charge": -0.54, "hydrogen_bonds_accepted": 1, "angle_from_the_leaving_atom": 70}], "other_changing_bonds": [{"atoms": "Si5–O7", "length_ang": 2.536, "bond_order": 0.14}, {"atoms": "O6–O7", "length_ang": 1.594, "bond_order": 0.84}, {"atoms": "O8–H24", "length_ang": 1.41, "bond_order": 0.26}, {"atoms": "O9–H24", "length_ang": 1.078, "bond_order": 0.56}, {"atoms": "O9–H25", "length_ang": 1.025, "bond_order": 0.67}]}, "the products' complex"], "barrier_at_25_C_kJ_per_mol": {"ωB97M-V": 118.5, "PBE0-D3(BJ)": 105.6, "r²SCAN-D4": 74.6, "LC-ωPBE-D3(BJ)": 138.5, "CCSD(T)": 121.4, "ωB97M-V in C-PCM": 126.1}}, "net_reaction": {"about": "That bond's reaction with the neutral reagent, between separate molecules in the continuum with no explicit water, each at 1 mol/L but for water, which is pure. The path's own products may differ from these, as by taking up water. Against eight measured equilibria, ωB97M-V's net reactions are 28 kJ/mol (109%) too favourable for the four in which HF replaces a borate's OH, and 6 (47%) off on average for the rest.", "smiles": "OO + O[Si]([SiH3])([SiH3])[SiH3] >> O + O[Si]([SiH3])([SiH3])O[SiH3]", "free_energy_at_25_C_kJ_per_mol": {"ωB97M-V": -517.2, "PBE0-D3(BJ)": -489.3, "r²SCAN-D4": -503.6, "LC-ωPBE-D3(BJ)": -505.8, "CCSD(T)": -525.8, "ωB97M-V in C-PCM": -519.5}, "energy_without_thermal_terms_by_ωB97M-V_kJ_per_mol": -532.8}, "other_saddles_or_held_points": {"about": "These are the structures' own B3LYP-D4 energies, with no thermal terms, above the reactants' complex. None is on the paths above.", "list": [{"between": ["the products' complex", "a side reaction's product"], "is_a_saddle": true, "energy_kJ_per_mol": 74.6, "changing_bonds_ang": ["O–Si 1.95", "Si–Si 2.46", "Si–O 2.54", "O–O 1.60"]}, {"between": ["the reactants' complex", "an adduct"], "is_a_saddle": true, "energy_kJ_per_mol": 107.6, "changing_bonds_ang": ["O–H 1.36", "Si–O 1.95", "O–H 1.57", "O–H 1.03", "O–H 1.10"]}]}, "starts_in_the_search": 8774, "series": ["Si–SiH₃, with OH or SiH₃ on the centre, in which what changes is the number of SiH₃ groups on the centre", "Si(OH)–SiH₃, with SiH₃ or GeH₃ on the centre, in which what changes is the number of GeH₃ groups on the centre", "M(OH) with three M′H₃ groups, one of which leaves, in which what changes is the elements M and M′", "Si(SiH₃)(OH)R–SiH₃, in which what changes is the group R on the centre", "Si(SiH₃)₂(OH)–SiH₃ with each etchant"], "structures_ang": {"the separate cluster": ["O 1.769 0.957 -0.796", "Si 0.400 0.199 -0.180", "Si 0.738 -2.098 -0.523", "Si 0.139 0.630 2.121", "Si -1.545 0.896 -1.312", "H 1.812 1.925 -0.749", "H 1.955 -2.570 0.191", "H -0.440 -2.839 0.001", "H 0.890 -2.403 -1.970", "H 1.317 0.153 2.893", "H -0.026 2.088 2.373", "H -1.073 -0.075 2.619", "H -1.761 2.358 -1.143", "H -2.724 0.178 -0.758", "H -1.449 0.602 -2.767"], "the reactants' complex": ["O 0.547 -0.971 0.704", "Si -1.043 -0.724 0.227", "Si -1.191 0.948 -1.427", "Si -2.246 -0.070 2.135", "Si -1.962 -2.711 -0.641", "O 1.250 2.058 1.513", "O 1.801 0.907 2.186", "O 2.315 -0.819 -1.262", "O 2.617 1.912 -0.868", "H 1.230 -1.007 -0.028", "H -0.347 0.603 -2.603", "H -0.761 2.276 -0.917", "H -2.604 1.053 -1.881", "H -2.150 -1.102 3.202", "H -1.741 1.218 2.677", "H -3.677 0.097 1.766", "H -1.211 -3.163 -1.843", "H -3.380 -2.482 -1.032", "H -1.923 -3.804 0.369", "H 1.755 2.075 0.660", "H 1.327 0.157 1.736", "H 2.517 0.142 -1.185", "H 3.155 -1.273 -1.094", "H 2.194 2.434 -1.570", "H 3.528 2.244 -0.825"], "saddle 1": ["O -1.098 0.912 -0.418", "Si 0.538 0.434 -0.037", "Si 2.306 1.469 -1.195", "Si 0.633 2.012 1.867", "Si 1.113 -1.351 1.408", "O -0.224 -0.382 -2.610", "O 0.266 -0.898 -1.329", "O -2.972 -0.853 -0.040", "O -1.586 -2.654 -0.860", "H -1.359 1.802 -0.139", "H 2.764 0.787 -2.439", "H 3.484 1.566 -0.286", "H 1.951 2.869 -1.572", "H 0.041 3.361 1.579", "H 2.023 2.293 2.344", "H -0.101 1.540 3.087", "H 1.573 -2.632 0.799", "H 2.196 -0.877 2.317", "H -0.057 -1.678 2.273", "H -2.303 -0.093 -0.140", "H -0.952 0.203 -2.314", "H -2.384 -1.779 -0.422", "H -3.146 -0.956 0.911", "H -1.918 -3.029 -1.692", "H -0.788 -2.070 -1.094"], "intermediate 1": ["O 0.472 1.377 0.226", "Si 0.011 -0.261 0.647", "Si 1.109 -1.299 2.452", "Si -1.863 0.563 2.040", "Si -1.505 -1.576 -0.611", "O 2.593 -0.169 -0.422", "O 1.270 -0.768 -0.625", "O 0.876 -0.039 -3.133", "O 0.241 2.150 -2.194", "H 0.219 2.071 0.854", "H 1.577 -0.287 3.445", "H 0.140 -2.173 3.172", "H 2.288 -2.141 2.103", "H -2.423 -0.475 2.961", "H -1.514 1.722 2.929", "H -3.042 1.049 1.250", "H -0.953 -2.664 -1.468", "H -2.474 -2.204 0.333", "H -2.296 -0.681 -1.504", "H 2.366 0.776 -0.314", "H 0.301 1.903 -1.191", "H 0.509 1.238 -2.709", "H 1.070 -0.443 -2.234", "H -0.690 2.355 -2.394", "H 1.718 -0.024 -3.615"], "saddle 2": ["O 0.736 1.234 -0.014", "Si -0.154 -0.028 0.754", "Si 0.883 -0.966 2.648", "Si -1.591 1.529 1.999", "Si -2.158 -1.166 0.005", "O 1.893 -1.237 -0.885", "O 0.358 -1.192 -0.491", "O 0.453 1.634 -2.643", "O 1.717 -0.424 -3.235", "H 0.729 2.083 0.452", "H 1.934 -1.981 2.343", "H 1.524 0.072 3.509", "H -0.139 -1.641 3.499", "H -2.174 0.901 3.225", "H -0.879 2.759 2.480", "H -2.765 2.046 1.226", "H -2.144 -2.590 -0.432", "H -3.141 -1.091 1.129", "H -2.748 -0.374 -1.113", "H 2.057 -2.193 -0.800", "H 1.173 0.475 -3.074", "H 0.538 1.567 -1.649", "H 0.910 2.452 -2.896", "H 1.162 -1.023 -3.767", "H 1.826 -0.847 -2.271"], "the products' complex": ["O -0.834 0.866 -0.572", "Si 0.680 1.180 0.025", "Si 0.504 3.148 1.293", "Si 2.238 1.238 -1.743", "Si 1.088 -1.625 1.441", "O -1.037 -1.127 -2.309", "O 1.146 -0.026 1.054", "O -2.689 -0.424 1.071", "O -2.339 -2.676 -0.475", "H -0.907 0.157 -1.279", "H 1.802 3.453 1.952", "H 0.133 4.299 0.427", "H -0.536 2.988 2.346", "H 2.242 -0.067 -2.459", "H 1.899 2.310 -2.717", "H 3.608 1.492 -1.222", "H 2.347 -1.977 2.137", "H -0.064 -1.882 2.338", "H 0.947 -2.445 0.213", "H -0.157 -1.484 -2.506", "H -1.459 -1.788 -1.702", "H -2.050 0.132 0.571", "H -2.317 -0.489 1.964", "H -1.764 -3.309 -0.020", "H -2.479 -1.941 0.172"], "saddle 3": ["O 1.168 1.370 0.299", "Si 0.287 0.192 -0.637", "Si 1.990 -1.446 -0.312", "Si 0.342 0.857 -2.887", "Si -1.435 -1.588 -0.924", "O -1.350 2.276 0.499", "O -1.275 0.747 0.051", "O 0.945 0.703 2.937", "O -1.433 0.117 2.561", "H 0.630 2.176 0.423", "H 2.081 -2.361 -1.486", "H 1.682 -2.316 0.864", "H 3.363 -0.906 -0.078", "H -0.832 1.709 -3.235", "H 1.565 1.630 -3.249", "H 0.297 -0.337 -3.778", "H -0.768 -2.760 -1.575", "H -2.584 -1.237 -1.811", "H -2.027 -2.126 0.338", "H -1.845 2.631 -0.260", "H 1.188 0.951 2.003", "H 1.509 -0.054 3.168", "H -1.612 -0.829 2.715", "H -0.406 0.319 2.821", "H -1.479 0.281 1.551"]}, "run_times": ["search by a learned potential (OrbMol-v2) plus a model of solvation (25 atoms): 495 s on 32 vCPUs (AMD EPYC).", "convergence of saddles, with the descents to their ends, by B3LYP-D4 in C-PCM water, in PySCF, 5 runs (25 atoms): 572 to 1,435 s each on 8 vCPUs (AMD EPYC, Intel Xeon).", "relaxation of the lowest candidates by B3LYP-D4 in C-PCM water, in PySCF, 3 runs (25 atoms): 292 to 518 s each on 8 vCPUs (AMD EPYC, Intel Xeon).", "vibrations by B3LYP-D4 in C-PCM water, in PySCF, 8 runs (15 to 25 atoms): 125 to 855 s each on 16 vCPUs (AMD EPYC, Intel Xeon).", "search by a learned potential (OrbMol-v2) plus a model of solvation, 3 runs (10 to 16 atoms): 21 to 209 s each on 16 vCPUs (AMD EPYC).", "relaxation of the lowest candidates by B3LYP-D4 in C-PCM water, in PySCF, 5 runs (3 to 16 atoms): 17 to 224 s each on 4 vCPUs (AMD EPYC).", "vibrations by B3LYP-D4 in C-PCM water, in PySCF, 3 runs (3 to 10 atoms): 7 to 85 s each on 4 vCPUs (AMD EPYC).", "search by a learned potential (OrbMol-v2) plus a model of solvation, 2 runs (3 to 4 atoms): 10 to 60 s each on 4 vCPUs (AMD EPYC).", "def2-TZVPD single points in PySCF, in four functionals in SMD water, and in ωB97M-V also in C-PCM and a vacuum, 11 runs (3 to 25 atoms): 18 to 753 s each on 4 vCPUs (AMD EPYC, Intel Xeon)."]}